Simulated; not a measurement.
{"formula": "BaBi4O6Cl2", "space_group": "I4/mmm", "property": "electric field gradients and quadrupole couplings", "method": {"name": "r²SCAN+rVV10", "program": "dft", "known_error": "In our tests on 74 crystals, 83 quadrupole couplings of various elements lay typically 10% from the measured ones, and within 25% four times in five, though small ones can be far off."}, "notes": ["The gradients are for atoms at rest. Vzz is the tensor's principal value of largest size. A coupling is the size of eQVzz/h, for the isotope's tabulated quadrupole moment Q (Stone, IAEA, INDC(NDS)-0833, 2021, and for Bi arXiv:2503.19488). A site's number counts its element's sites in the structure's order. The gradients are calculated with harder PAW data than usual, which can change the gradients at elements other than Bi by about a tenth.", "Spin–orbit coupling is left out, which can move the gradients at and beside Bi. In our tests it moved some heavy elements' by next to nothing, and Bi's in Bi₂Se₃ by over half."], "caution": "Some of these results are doubtful; see the notes after them.", "structure": {"cell": {"a": 3.935, "c": 31.367}, "sites": [["Ba", "2a", 0, 0, 0], ["Bi", "4e", 0, 0, 0.2892], ["Bi", "4e", 0, 0, 0.4113], ["O", "4d", 0, 0.5, 0.25], ["O", "8g", 0, 0.5, 0.0588], ["Cl", "4e", 0, 0, 0.1674]], "relaxed_in": "r²SCAN+rVV10", "starting_structure": "a calculated one from the Materials Project"}, "values": {"sites": {"Ba": {"Vzz_1e21_V_per_m2": -29.1, "asymmetry": 0.0, "isotope": "137Ba", "quadrupole_coupling_size_MHz": 166, "highest_NQR_line_MHz": 83.0}, "Bi1": {"Vzz_1e21_V_per_m2": -22.2, "asymmetry": 0.0, "Vzz_axis": "along c", "isotope": "209Bi", "quadrupole_coupling_size_MHz": 227, "highest_NQR_line_MHz": 37.8}, "Bi2": {"Vzz_1e21_V_per_m2": -30.3, "asymmetry": 0.0, "Vzz_axis": "along c", "isotope": "209Bi", "quadrupole_coupling_size_MHz": 309, "highest_NQR_line_MHz": 51.6}, "O1": {"Vzz_1e21_V_per_m2": -0.92, "asymmetry": 0.0, "isotope": "17O", "quadrupole_coupling_size_MHz": 0.567, "highest_NQR_line_MHz": 0.17}, "O2": {"Vzz_1e21_V_per_m2": 10.6, "asymmetry": 0.85, "isotope": "17O", "quadrupole_coupling_size_MHz": 6.55, "highest_NQR_line_MHz": 1.78}, "Cl": {"Vzz_1e21_V_per_m2": -4.16, "asymmetry": 0.0, "isotope": "35Cl", "quadrupole_coupling_size_MHz": 8.21, "highest_NQR_line_MHz": 4.11}}}, "ground_state": {"method": "r²SCAN+rVV10", "program": "dft", "energy_above_hull_meV_per_atom": 132, "magnetic_order": "none"}, "notes_on_the_results": {"notes": ["By Löwdin's projections, Bi1's p orbital along the axis of Vzz holds 0.63 electrons, and the two across it 0.54 each on average; Bi2's p orbital along the axis of Vzz holds 0.79 electrons, and the two across it 0.56 each on average. These counts move charge from anions to cations, so they compare only between sites with like neighbours, and to about 0.03 electron. In our tests such counts followed large changes of a gradient, but not always those of about 10%.", "At Ba, O1, O2 and Cl, a coarser mesh of k-points may change the gradient by up to a quarter, or by 0.04 × 10²¹ V/m² where it is small.", "Where the asymmetry is near 1, Vzz's sign and axis say little.", "The remaining notes are on the crystal's structure and ground state.", "The ground state's bands, in r²SCAN+rVV10, touch or overlap only slightly, and that functional can close a real gap.", "Spin–orbit coupling takes the ground state's density of states at the Fermi level from 0.08 to 0.10 per eV per atom."]}, "run_times": {"this_property": ["r²SCAN+rVV10 single point with electric field gradients, 2 runs (13 atoms, 800 eV cutoff): 34 s (400 k-points) and 41 s (784 k-points) on 16 vCPUs (AMD EPYC).", "r²SCAN+rVV10 single point (13 atoms, 400 k-points): 13 s on 16 vCPUs (AMD EPYC).", "Together these used 23 vCPU-minutes."]}}